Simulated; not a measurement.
{"material": "amorphous SiO₂/largely crystalline HfO₂ with an oxide layer of Ho", "family": "dipole layers between amorphous silica and largely crystalline hafnia", "design": {"dopant": "Ho", "codopant": null, "share": 50}, "added_cations_1e14_per_cm2": {"Ho": 7.26}, "method": "Learned potentials made this structure. NEP89 quenched the two films, and PET-MAD relaxed them, and then, with every mass set to 25 u, melted the middle of the stack at 5000 K, held it at 3200 K for 4.5 ps, cooled it to 1400 K in 9 ps and then to 100 K, and relaxed it. r²SCAN in our DFT code at 500 eV (PAW, Γ point, dipole correction) then relaxed it for up to 12 steps, towards 0.12 eV/Å. Atoms tagged 0 stayed where the potentials put them, and those tagged 2 moved as one body. The undoped stacks' and crystalline oxides' values were calculated beforehand in our DFT code, with the same PAW files. A threshold shift is the vacuum step of a blank, which is the same stack with a layer of HfO₂, less this stack's. The learned potential is poor for open 4f shells, so it melted Y in place of Ho, and only the DFT relaxation tells the two apart. There Ho is trivalent, with its 4f electrons held in the core, so their levels are left out of the gap.", "check_against_measurements": "This method missed its check: for six elements, differences between mean shifts were 0.32 V off, where 0.25 was allowed and predicting no change gives 0.44. That supports a large change's direction, and not its size. The other quantities are unchecked. No measured shift was compared for Ho.", "limits": "There is no silicon channel, gate metal or fixed charge, and the layer was put at the interface by hand. The potentials have no explicit long-range electrostatics. PET-MAD's energies favour large dipoles more than r²SCAN's do, so it probably exaggerates differences between layers. The slab's free faces can set its gap. The melt's height is fixed by an assumed volume for each oxide, which the added thickness mostly repeats.", "note": "This is one small glass. Its step scatters from glass to glass by 0.6 to 1.2 V, depending on the layer, so only the mean of many is a prediction. A state's shares are as our DFT code divides it among the atoms, and another division would give other shares.", "caution": "Some of these results are doubtful; see the notes after them.", "zero_of_the_shifts": "The blank only adds HfO₂ to HfO₂, which should shift nothing, yet its vacuum step lies 0.26 ± 0.05 V from that of the stack with no layer, for an unknown cause. So the zero of these shifts is unsure by about that much, and those from the blank were mostly more negative than the measured ones.", "threshold_shift_of_all_cells_V": {"mean": -0.288, "standard_error": 0.065, "cells": 128, "mean_from_the_stack_with_no_layer": -0.023}, "r2SCAN": {"vacuum_step_hafnia_less_silica_eV": -1.333, "slab_gap_eV": 3.731, "highest_filled_state_shares": {"Si": 0.01, "O": 0.94, "Hf": 0.02, "Ho": 0.03}, "lowest_empty_state_shares": {"Si": 0.0, "O": 0.39, "Hf": 0.61, "Ho": 0.0}, "threshold_shift_V": -0.642, "largest_force_left_eV_per_angstrom": 0.087, "dopants": {"Ho": {"effective_coordination_number": 5.06, "oxygen_bond_angstrom": 2.251, "share_of_its_oxygens_on_Si": 0.35, "share_of_its_oxygens_on_Hf": 0.58}}, "Si_O_Si_bridges": 43, "oxygens_on_one_Si": 10, "O_O_bonds": 0}, "structure_from_the_learned_potentials": {"cell_angstrom": [10.5, 10.5, 29.0], "elements": "Si Si O O O Si O Si Si O O Si O O Si O O O O O O Si O O Si Si Si Si O O O Si O O O O Si O Si O O O O O Si O O O Si O O Si O Si O O Si O O O Si O Si O O O O O Si O Si O O O O Hf O Hf O Hf O O Hf O Hf Hf O O Hf O O O Hf O Hf O Hf O O O Hf O Hf O Hf Hf O Hf O O O O O O O O O O O O Hf O O O O Hf Hf O O Hf O O O Hf Hf Hf O Hf O O Hf O O O O Ho O O O Ho O Ho Ho Ho O Ho O O O O O O Ho Ho", "tags": "01101100010001111011011010111101100111011111110010010011101000001100010021211111222212222112121221111122111221211121212122121212122221222111221111111111111111111111", "positions_angstrom": [[5.265, 9.789, 6.181], [7.611, 5.729, 9.258], [1.31, 7.212, 13.349], [4.364, 3.748, 6.586], [8.727, 5.263, 10.328], [0.157, 3.836, 15.641], [2.082, 4.79, 7.237], [4.171, 7.804, 8.194], [0.012, 1.104, 6.908], [3.649, 9.558, 11.98], [4.382, 6.175, 7.914], [0.307, 8.926, 5.916], [2.952, 1.602, 7.391], [9.803, 1.228, 12.697], [8.895, 8.869, 11.264], [6.619, 5.956, 13.094], [7.356, 7.303, 17.803], [5.263, 8.869, 7.559], [10.179, 3.521, 11.491], [7.871, 9.911, 11.924], [6.665, 4.502, 8.707], [4.226, 8.16, 11.307], [1.783, 2.924, 9.136], [0.81, 10.486, 6.02], [0.329, 10.49, 12.672], [8.231, 9.89, 6.153], [1.873, 6.224, 12.213], [6.887, 6.902, 11.851], [2.479, 4.852, 12.868], [1.745, 0.692, 12.302], [0.596, 0.721, 8.406], [4.942, 3.077, 11.725], [8.215, 3.189, 13.451], [3.448, 6.298, 5.545], [4.139, 8.991, 5.255], [8.418, 7.453, 11.944], [3.098, 0.528, 11.471], [6.401, 2.836, 10.976], [2.056, 1.378, 8.724], [3.235, 6.966, 11.691], [9.127, 8.422, 9.712], [5.691, 8.075, 11.982], [6.604, 6.516, 10.271], [4.1, 6.09, 14.655], [10.24, 4.725, 10.384], [4.127, 1.683, 11.904], [1.498, 8.148, 5.125], [10.365, 4.466, 8.713], [9.687, 2.831, 12.89], [6.758, 9.815, 5.495], [2.825, 8.132, 7.336], [5.768, 3.492, 9.585], [8.307, 6.558, 8.006], [2.994, 7.885, 5.728], [4.148, 8.237, 9.718], [2.828, 0.548, 9.876], [3.716, 4.67, 13.898], [8.932, 0.849, 6.545], [10.423, 9.346, 11.62], [9.318, 9.075, 5.227], [3.603, 5.219, 6.806], [0.397, 2.699, 6.798], [4.455, 2.186, 7.193], [5.073, 0.924, 6.356], [4.433, 4.001, 10.439], [0.854, 5.78, 10.988], [5.297, 2.321, 8.592], [10.45, 8.149, 7.335], [1.056, 3.74, 7.906], [9.116, 3.597, 16.267], [9.045, 8.014, 8.164], [8.076, 9.159, 7.586], [2.051, 5.674, 23.815], [3.7, 7.141, 17.904], [9.046, 5.674, 23.811], [8.869, 8.582, 18.232], [3.737, 2.095, 18.017], [3.772, 5.919, 19.708], [0.378, 4.794, 18.29], [7.164, 0.565, 19.754], [9.039, 2.864, 23.871], [2.045, 0.423, 23.821], [0.297, 1.715, 23.449], [0.301, 0.462, 21.865], [9.019, 3.652, 18.38], [9.053, 9.553, 22.351], [9.051, 0.425, 23.823], [0.296, 3.188, 22.063], [3.798, 6.964, 23.447], [10.396, 2.256, 18.906], [3.578, 4.58, 18.126], [5.548, 8.113, 23.874], [7.234, 6.042, 19.713], [5.544, 0.423, 23.807], [2.095, 8.526, 18.283], [7.306, 0.456, 21.865], [2.049, 4.301, 22.344], [9.02, 4.622, 20.185], [2.065, 4.535, 20.227], [2.128, 1.805, 19.998], [5.619, 3.273, 18.486], [5.472, 1.784, 19.86], [9.044, 4.299, 22.345], [7.284, 5.71, 21.865], [0.255, 6.149, 19.784], [3.785, 0.634, 19.664], [4.895, 3.829, 13.148], [5.541, 4.303, 22.348], [2.051, 2.866, 23.872], [5.502, 7.062, 19.835], [2.048, 8.116, 23.873], [1.143, 2.895, 16.587], [2.075, 9.736, 20.199], [3.732, 9.839, 18.129], [7.303, 8.434, 22.062], [7.256, 9.932, 18.143], [5.544, 5.671, 23.826], [9.11, 10.063, 20.004], [3.786, 0.454, 21.86], [0.937, 10.306, 17.982], [5.549, 9.545, 22.344], [5.541, 2.864, 23.872], [8.905, 7.182, 19.92], [3.799, 8.43, 22.054], [1.939, 7.956, 16.163], [3.793, 1.714, 23.441], [1.912, 3.249, 18.602], [3.795, 3.178, 22.046], [5.474, 4.534, 20.156], [7.298, 6.963, 23.449], [0.301, 8.434, 22.052], [0.303, 5.711, 21.86], [7.291, 3.184, 22.052], [0.477, 0.55, 19.768], [0.301, 6.967, 23.443], [2.05, 9.552, 22.346], [3.802, 5.707, 21.863], [7.446, 2.423, 15.135], [5.311, 8.692, 15.079], [2.109, 7.096, 19.878], [7.294, 1.717, 23.443], [9.053, 8.114, 23.875], [2.644, 0.302, 15.338], [7.203, 4.703, 18.212], [0.431, 9.746, 14.119], [2.647, 5.78, 16.374], [8.086, 7.946, 14.645], [0.241, 7.628, 18.35], [5.525, 9.806, 20.183], [3.105, 8.892, 14.551], [5.961, 1.231, 14.513], [4.096, 1.847, 15.733], [0.304, 0.466, 15.963], [7.188, 9.891, 14.02], [0.203, 3.152, 14.157], [10.273, 7.638, 14.932], [5.973, 3.001, 16.502], [9.658, 9.089, 16.504], [8.569, 0.86, 15.294], [7.611, 2.236, 18.718], [3.263, 3.8, 15.179], [0.534, 5.413, 15.58], [6.358, 6.795, 15.04], [5.497, 8.548, 18.215]]}, "structure_after_r2SCAN": {"cell_angstrom": [10.5, 10.5, 29.0], "elements": "Si Si O O O Si O Si Si O O Si O O Si O O O O O O Si O O Si Si Si Si O O O Si O O O O Si O Si O O O O O Si O O O Si O O Si O Si O O Si O O O Si O Si O O O O O Si O Si O O O O Hf O Hf O Hf O O Hf O Hf Hf O O Hf O O O Hf O Hf O Hf O O O Hf O Hf O Hf Hf O Hf O O O O O O O O O O O O Hf O O O O Hf Hf O O Hf O O O Hf Hf Hf O Hf O O Hf O O O O Ho O O O Ho O Ho Ho Ho O Ho O O O O O O Ho Ho", "tags": "01101100010001111011011010111101100111011111110010010011101000001100010021211111222212222112121221111122111221211121212122121212122221222111221111111111111111111111", "positions_angstrom": [[5.265, 9.789, 6.181], [7.587, 5.751, 9.255], [1.319, 7.243, 13.265], [4.364, 3.748, 6.586], [8.697, 5.271, 10.313], [-0.079, 3.848, 15.372], [2.082, 4.79, 7.237], [4.171, 7.804, 8.194], [0.012, 1.104, 6.908], [3.666, 9.546, 11.966], [4.382, 6.175, 7.914], [0.307, 8.926, 5.916], [2.952, 1.602, 7.391], [9.724, 1.186, 12.414], [8.85, 8.78, 11.263], [6.579, 5.844, 13.101], [7.098, 7.319, 17.392], [5.263, 8.869, 7.559], [10.162, 3.493, 11.344], [7.843, 9.808, 11.961], [6.665, 4.502, 8.707], [4.248, 8.144, 11.298], [1.788, 2.922, 9.134], [0.81, 10.486, 6.02], [0.243, 10.456, 12.494], [8.231, 9.89, 6.153], [1.846, 6.252, 12.115], [6.873, 6.829, 11.9], [2.443, 4.846, 12.693], [1.689, 0.622, 12.203], [0.596, 0.721, 8.406], [4.897, 3.048, 11.684], [8.068, 3.116, 13.156], [3.448, 6.298, 5.545], [4.139, 8.991, 5.255], [8.426, 7.362, 11.978], [3.072, 0.487, 11.428], [6.354, 2.784, 10.954], [2.056, 1.378, 8.724], [3.213, 6.973, 11.595], [9.018, 8.351, 9.715], [5.67, 8.012, 12.063], [6.587, 6.523, 10.292], [4.003, 6.055, 14.538], [10.212, 4.755, 10.336], [4.047, 1.68, 11.87], [1.498, 8.148, 5.125], [10.365, 4.466, 8.713], [9.56, 2.769, 12.663], [6.758, 9.815, 5.495], [2.825, 8.132, 7.336], [5.763, 3.493, 9.576], [8.307, 6.558, 8.006], [2.994, 7.885, 5.728], [4.217, 8.262, 9.712], [2.843, 0.509, 9.832], [3.621, 4.647, 13.781], [8.932, 0.849, 6.545], [10.397, 9.275, 11.472], [9.318, 9.075, 5.227], [3.603, 5.219, 6.806], [0.397, 2.699, 6.798], [4.455, 2.186, 7.193], [5.073, 0.924, 6.356], [4.423, 4.014, 10.42], [0.794, 5.837, 10.923], [5.297, 2.321, 8.592], [10.45, 8.149, 7.335], [1.056, 3.74, 7.906], [8.858, 3.654, 15.94], [9.045, 8.014, 8.164], [8.076, 9.159, 7.586], [1.777, 5.724, 23.453], [3.414, 7.172, 17.591], [8.773, 5.724, 23.45], [8.591, 8.624, 17.884], [3.516, 2.124, 17.667], [3.519, 5.979, 19.361], [0.112, 4.832, 17.938], [6.887, 0.587, 19.388], [8.766, 2.914, 23.509], [1.772, 0.473, 23.459], [0.024, 1.765, 23.087], [0.028, 0.512, 21.504], [8.747, 3.686, 18.046], [8.779, 9.603, 21.99], [8.778, 0.475, 23.461], [0.023, 3.238, 21.701], [3.525, 7.013, 23.085], [10.102, 2.299, 18.61], [3.306, 4.619, 17.799], [5.274, 8.163, 23.512], [6.951, 6.096, 19.35], [5.27, 0.473, 23.446], [1.825, 8.556, 17.998], [7.032, 0.506, 21.503], [1.776, 4.351, 21.982], [8.748, 4.669, 19.832], [1.781, 4.583, 19.877], [1.872, 1.836, 19.637], [5.368, 3.308, 18.145], [5.215, 1.828, 19.519], [8.77, 4.349, 21.984], [7.011, 5.76, 21.503], [-0.02, 6.18, 19.431], [3.538, 0.662, 19.309], [4.836, 3.761, 13.133], [5.268, 4.353, 21.986], [1.777, 2.916, 23.51], [5.246, 7.128, 19.421], [1.775, 8.166, 23.511], [0.865, 2.887, 16.33], [1.808, 9.778, 19.86], [3.454, 9.868, 17.782], [7.029, 8.484, 21.7], [6.978, 9.967, 17.762], [5.27, 5.721, 23.464], [8.832, 10.096, 19.645], [3.513, 0.504, 21.498], [0.687, 10.347, 17.665], [5.276, 9.595, 21.982], [5.267, 2.914, 23.51], [8.618, 7.231, 19.56], [3.526, 8.48, 21.693], [1.673, 7.972, 15.906], [3.52, 1.764, 23.079], [1.662, 3.284, 18.276], [3.522, 3.228, 21.685], [5.215, 4.589, 19.798], [7.024, 7.013, 23.087], [0.028, 8.484, 21.69], [0.029, 5.761, 21.498], [7.017, 3.234, 21.691], [0.204, 0.601, 19.426], [0.028, 7.017, 23.081], [1.776, 9.602, 21.984], [3.529, 5.757, 21.502], [7.218, 2.434, 14.829], [5.132, 8.601, 15.263], [1.833, 7.132, 19.565], [7.02, 1.767, 23.081], [8.78, 8.163, 23.513], [2.47, 0.286, 15.096], [6.94, 4.755, 17.845], [0.239, 9.731, 13.941], [2.4, 5.81, 16.097], [7.898, 7.872, 14.551], [-0.033, 7.655, 18.008], [5.255, 9.85, 19.807], [2.987, 8.873, 14.44], [5.779, 1.131, 14.324], [3.897, 1.846, 15.438], [0.112, 0.519, 15.692], [7.105, 9.827, 14.018], [0.039, 3.084, 13.942], [10.123, 7.657, 14.723], [5.743, 3.063, 16.158], [9.427, 9.168, 16.2], [8.393, 0.915, 15.064], [7.338, 2.271, 18.364], [3.024, 3.79, 15.004], [0.316, 5.417, 15.272], [6.259, 6.719, 15.075], [5.216, 8.598, 17.731]]}, "notes_on_the_results": {"known_limit": "Where our DFT code holds a lanthanide's 4f shell in the core, it uses pslibrary's PAW files with an added f projector. That projector was set by agreement with VASP, so a repeat in VASP isn't wholly independent. "}, "run_times": ["melt and quench of 2 cells with the learned potential PET-MAD, 64 runs (164 atoms): 2,412 to 5,199 s each on 4 vCPUs (AMD EPYC, Intel Xeon).", "r²SCAN relaxation in our DFT code, 128 runs (164 atoms): 117 to 1,041 s each on 16 vCPUs (AMD EPYC, Intel Xeon).", "HSE06 single point in our DFT code, 4 runs (164 atoms): 493 to 879 s each on 16 vCPUs (AMD EPYC, Intel Xeon)."]}